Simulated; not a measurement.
{"formula": "Ni0.75Mg0.25WO4", "space_group": "P2/c", "property": "random alloy", "of": {"alloy": "Ni1-xMgxWO4", "x": 0.25}, "method": {"name": "r²SCAN+U (U = 2.4 eV on Ni and 3 eV on W) on a special quasirandom cell of 96 atoms, at 0 K and without the entropy of mixing; the gap is HSE06's without spin–orbit coupling, from that cell's highest filled level to its lowest empty one", "program": "The DFT code, and icet 4.0 for the arrangement", "known_error": "In our tests on 44 magnetic insulators of 3d metals, HSE06 missed the measured gap, mostly an edge of absorption, by 0.7 eV on average, and was usually too wide."}, "notes": ["The gap is that of one small arrangement, whose outermost levels may lie on a few atoms, so it can differ in a larger cell.", "In our tests two codes' mixing energies differed by up to 1.3 meV per atom, which here would be 0.04 eV in the interaction parameter.", "r²SCAN+U can choose the wrong magnetic order for an end member, or give one to a crystal that really has none.", "The cell holds only 4 Mg atoms, so it is a rough stand-in for a random alloy.", "The distances are means over each shared site's 6 nearest atoms.", "The formation energy is relative to hcp Mg, Ni's fitted energy, W's fitted energy and O₂'s fitted energy."], "values": {"band_gap_eV": 4.14, "mixing_energy_meV_per_atom": 0.5, "interaction_parameter_eV_per_shared_site": 0.015, "formation_energy_eV_per_atom": -2.105, "net_spin_moment_μB_per_atom": 0.0, "mean_sizes_of_spin_moments_in_atomic_spheres_μB": {"Ni": 1.71}, "density_g_per_cm3": 7.66, "volume_Å3_per_atom": 10.77, "volume_above_vegards_law_percent": 0.0, "mean_nearest_neighbour_distances_Å": {"Ni–O": 2.07, "Mg–O": 2.08}}, "structure": {"cell": {"a": 4.63, "b": 5.674, "c": 4.92, "beta": 90.1}, "sites": [[{"Ni": 0.75, "Mg": 0.25}, "2e", 0, 0.1608, 0.25], ["W", "2f", 0.5, 0.6805, 0.25], ["O", "4g", 0.2422, 0.1228, 0.5975], ["O", "4g", 0.2818, 0.392, 0.0672]], "relaxed_in": "r²SCAN+U", "starting_structure": "one between the relaxed NiWO4 and MgWO4, both begun in the structure of NiWO4, which is a measured one from the Crystallography Open Database"}, "ground_state": {"method": "r²SCAN+U", "program": "dft", "energy_above_hull_meV_per_atom": 0}, "notes_on_the_results": {"notes": ["The cell's spins were started in the antiferromagnetic order that was found for NiWO4. No other start was tried, so a lower state may exist, and a real alloy's spins may be disordered. The mixing energy is taken from each end member's own lowest state, which for MgWO4 has no moments.", "The structure is the supercell's average, in NiWO4's symmetry, and the atoms lie up to 0.04 Å from its sites. A learned potential took the relaxation's first steps, and DFT finished it."]}, "run_times": {"this_property": ["r²SCAN+U single point, 15 runs: from 8 s (12 atoms, 72 k-points, light settings) to 84 s (24 atoms, 150 k-points, spin-polarised) on 4 vCPUs, summing to 5.2 min.", "r²SCAN+U single point, 6 runs (24 atoms, spin-polarised, light settings): from 7 s (36 k-points) to 10 s (45 k-points) on 16 vCPUs (AMD EPYC), summing to 53 s.", "r²SCAN+U relaxation (12 atoms, 72 k-points, spin-polarised, 7 steps): 41 s on 4 vCPUs (Intel Xeon Platinum 8488C).", "r²SCAN+U single point with band energies, 3 runs (24 atoms, spin-polarised): from 61 s (150 k-points, bands at 26 k-points) to 69 s (24 k-points, bands at 15 k-points) on 4 vCPUs, summing to 3.3 min.", "r²SCAN+U+SOC single point with band energies (24 atoms, 24 k-points, bands at 15 k-points): 99 s on 16 vCPUs (AMD EPYC).", "The learned potential PET-MAD, first guess at the structure, which DFT may not use (12 atoms): 8 s on 4 vCPUs (AMD EPYC).", "r²SCAN+U single point, 2 runs (12 atoms): 19 s (300 k-points) and 22 s (72 k-points, spin-polarised) on 4 vCPUs (Intel Xeon).", "r²SCAN+U single point (96 atoms, 4×4×4 k-mesh, spin-polarised): 15 min on 16 vCPUs (Intel Xeon).", "r²SCAN+U relaxation (12 atoms, 72 k-points, 6 steps): 19 s on 4 vCPUs (Intel Xeon).", "r²SCAN+U relaxation (96 atoms, 12 k-points, spin-polarised, 6 steps): 5.5 min on 16 vCPUs (Intel Xeon).", "r²SCAN+U single point with band energies, 3 runs: from 8 s (12 atoms, 300 k-points, bands at 163 k-points) to 22 min (96 atoms, 4×4×4 k-mesh, bands at 36 k-points, spin-polarised) on 16 vCPUs (Intel Xeon), summing to 32 min.", "r²SCAN+U single point with band energies, 2 runs (12 atoms, 300 k-points): 22 s (bands at 30 k-points) and 23 s (bands at 20 k-points) on 4 vCPUs (Intel Xeon).", "The learned potential PET-OMat, relaxations of the shaken end members, with the choice of their supercell (96 atoms): 32 s on 4 vCPUs (AMD EPYC).", "icet and the learned potential PET-OMat, search for a special quasirandom structure, and its relaxation to start DFT from (96 atoms): 31 s on 4 vCPUs (AMD EPYC).", "HSE06 single point with band energies (96 atoms, 8 k-points, bands at 1 k-point, spin-polarised): 6.1 min on 32 vCPUs (Intel Xeon).", "Together these used 19 vCPU-hours.", "Of these, the runs added for a random alloy's supercell (methods run: r²SCAN+U, a learned potential, HSE06) used 18 vCPU-hours.", "A calculation may also rest on runs that weren't added for it.", "Its runs, timed or not, include those on its pure end members."]}}